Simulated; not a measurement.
{"formula": "LaFeCo2", "space_group": "R-3m", "property": "optical response and colour of a metal", "method": {"name": "r²SCAN", "program": "dft", "known_error": "In our tests on 21 metals, its reflectance near 633 nm missed the measured one by 4 percentage points in the median, but by 19 to 28 in copper, TiN and AuAl₂, and in an earlier test by 38 in VN."}, "notes": ["The spectrum is that of independent particles, without local fields or spin–orbit coupling. The free electrons' damping isn't calculated, but taken as 0.1 eV. The transitions between bands are smeared by 0.1 eV, and their lifetimes, which would smooth peaks and dips, are left out.", "A reflectance is a flat surface's at normal incidence, and the colour is that of its mirror reflection in daylight. They and ε are means over polarisations. The film is free-standing and has that mean ε, and the sunlight is AM1.5G. The sphere is far smaller than the wavelength, and a value for a range is a mean over photon energy. The dip is the lowest clear local minimum from 390 to 750 nm, and its place is only rough.", "These are the figures of the magnetic order that is given, and can change much with that order. The plasma energy and colour can be far off if the moments are false. r²SCAN misplaces the f levels of La, so the transitions from or to them are unreliable.", "The lowest plasmon is taken as the first energy at which ε₁ rises through zero with an ε₂ under 2, or under 5 if that zero is sharp. The strongest peak of energy loss can lie far higher. Over 8 eV ε₁ often grazes zero, so the plasmon can be many eV wide, and another zero could have counted. Its energy hasn't been tested against measurement.", "The remaining notes are on the crystal's structure and ground state.", "r²SCAN puts the magnetic metals Cr, Fe and Co too low in energy beside many of their compounds, so one that has been made can seem unstable, most of all where that element is among its competing phases.", "r²SCAN can give a metal moments that are too large, or that the real one lacks, and can choose the wrong order."], "structure": {"cell": {"a": 4.107, "c": 15.109}, "sites": [["La", "3a", 0, 0, 0], ["Fe", "3b", 0, 0, 0.5], ["Co", "6c", 0, 0, 0.1862]], "relaxed_in": "r²SCAN", "starting_structure": "a calculated one from the Alexandria database"}, "values": {"unscreened_plasma_energy_of_free_electrons_eV": 2.53, "least_unscreened_plasma_energy_over_polarisations_eV": 1.41, "polarisation_of_plasmon_and_onset": "across c", "lowest_plasmon_eV": 8.58, "interband_onset_eV": null, "reflectance_percent": {"450 nm": 54, "550 nm": 52, "633 nm": 56, "650 nm": 57}, "permittivity_at_633_nm": {"ε1": -0.24, "ε2": 22}, "dip_in_reflectance": {"wavelength_nm": 540, "reflectance_percent": 52}, "interband_ε2": {"0.5 eV": 73, "0.75 eV": 45, "1 eV": 32, "1.25 eV": 27, "1.5 eV": 25, "2 eV": 21, "3 eV": 15, "5 eV": 5.4}, "plasmonic_quality_−ε1/ε2_at_633_nm": 0.01, "colour_CIELAB": {"L*": 78, "a*": 1, "b*": -1, "C*": 2}, "sunlight_absorbed_by_an_opaque_piece_percent": 42, "daylight_through_a_10_nm_film_percent": 22, "width_of_hyperbolic_range_eV": 0.0, "absorption_of_a_small_sphere_in_water_um2_per_um3": {"400 to 700 nm": 14, "700 to 1350 nm": 4.6}, "mean_interband_ε2_from_800_to_2500_nm": 38}, "ground_state": {"method": "r²SCAN", "program": "dft", "energy_above_hull_meV_per_atom": 171, "magnetic_order": "antiferromagnetic"}, "notes_on_the_results": {"notes": ["The free electrons' plasma energy is 2.53 eV (2.9 across c and 1.4 along c). The plasmon is given for light polarised across c, where the crystal conducts best. That polarisation's ε₁ first rises through zero at 2.27 eV, but with an ε₂ of 19 that is too damped to count as a plasmon. The lowest zero that is sharp, or has little loss, is the plasmon at 8.58 eV.", "For light polarised across c, the ε₂ of the transitions between bands is already over 1 at 0.3 eV, the lowest energy that is looked at, so no onset is given. A clear window, in which it stays under 1 just above the plasmon, is looked for only where the plasmon lies under 5 eV.", "At 633 nm, by axis, ε is −2.9 + 20i across c and 5.1 + 24i along c. Depending on the polarisation, it reflects 57% across c and 54% along c, a contrast of 3 points.", "The absorption of a small sphere of it in water has no strong, clear peak between 0.5 and 5 eV, but rises to 105 μm² per μm³ by 5 eV. The sphere's plasmon needs ε₁ near −3.5 and a small ε₂.", "From 0.3 eV, the lowest energy that is looked at, to 2.27 eV, ε₁ is negative for one polarisation and positive for another, and that is the widest of several such stretches. But to count as hyperbolic it has to be larger in size than ε₂ in both, and no such range is 0.05 eV wide. Within that stretch it comes nearest at 0.76 eV, where ε is −21 + 56i across c and 27 + 24i along c."]}, "run_times": {"this_property": ["r²SCAN single point with independent-particle optics (8 atoms, 722 k-points, 361-point k-mesh for the optics, 160 bands, k·p interpolation between the k-points, spin-polarised): 68 s on 16 vCPUs (Intel Xeon)."]}}